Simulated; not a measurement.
{"series": "The Pd–Ta system: Hall coefficients", "what_changes": "the structure, and the share of Ta where the formulas differ", "about": "These values are gathered from the members' own records, and the series may have further members that aren't given here. A pair of members is compared in the methods that have both. The methods disagree on it if two put it in opposite orders, each by more than any stated margin, and it's otherwise too close to tell if one is within that margin. Signs are counted likewise. A percentage is null where the mean size is within the margin. Agreement between methods doesn't show that they're right.", "quantities": [{"quantity": "the mean weak-field Hall coefficient at 295 K, for equal mean free paths, in 1e-10 m³/C", "methods_and_checks": ["Plane-wave PAW DFT, on perfect crystals at zero pressure, some of which may really be disordered, or stable only at another pressure or temperature. The main method is r²SCAN. Every method takes the main one's 0 K lattice. The transport is semiclassical, and the scattering isn't calculated: all states are assumed to have equal paths. The mean is a third of the Hall tensor's trace, and is negative for electrons. Our Hall coefficients missed their lab check, which was fixed beforehand for equal paths. In 15 nonmagnetic compounds at room temperature, two of them silicides and none an aluminide, the main method's differed from the measured ones by a median 59%, with one sign wrong, and 5 of 14 elements' signs were wrong too. For equal times the compounds' differed by 57%, with no sign wrong. With the phonons' own scattering they differed by 39%, with no sign wrong, in the 14 that gave a value. Most of the measurements are of films or were read off figures, and three doubtful ones were left out. Other studies of three of our worst misses, which we looked for only afterwards, differ from those used by up to tenfold and lie nearer to ours, so these figures may overstate our errors up to twofold."], "members": [{"member": "TaPd3 (I4/mmm)", "r²SCAN": 2.0, "PBEsol": 1.88, "LAK": 2.12, "HSE06": 1.99, "r²SCAN with spin–orbit coupling": 1.7}, {"member": "TaPd2 (Immm)", "note": "The mean Hall coefficient's sign depends on the scattering: r²SCAN's for equal paths is the opposite of that for equal times and the phonons' own scattering in r²SCAN, PBEsol and RPBE, and so may be wrong. In r²SCAN its ρλ differs 2.7-fold between directions, so a polycrystal's Hall coefficient can lie far from this mean.", "r²SCAN": -0.566, "PBEsol": -0.391, "LAK": -0.672, "HSE06": -0.673, "r²SCAN with spin–orbit coupling": -0.516}, {"member": "TaPd (P4/nmm)", "note": "In HSE06 the program warned of a possible lower state, with a gap or unpaired spins, though true metals can get that warning too. None was searched for. For a field along at least one axis, the Hall coefficient's sign depends on the scattering. In r²SCAN its ρλ differs 2-fold between directions, so a polycrystal's Hall coefficient can lie far from this mean.", "r²SCAN": 0.113, "PBEsol": -0.177, "LAK": 0.883, "HSE06": 0.991, "r²SCAN with spin–orbit coupling": 0.197}], "agreement": {"margin": 0.05, "all methods": {"on_each_member's_sign": {"agree": 2, "disagree": 1}, "on_each_pair's_order": {"agree": 3, "disagree": 0}}, "PBEsol against r²SCAN": {"on_each_member's_sign": {"agree": 2, "disagree": 1}, "on_each_pair's_order": {"agree": 3, "disagree": 0}, "mean_difference": -0.0783, "mean_absolute_difference_as_percent_of_the_mean_size": 21.8, "mean_absolute_difference_in_changes_between_members_as_percent_of_their_mean_size": 18.1}, "LAK against r²SCAN": {"on_each_member's_sign": {"agree": 3, "disagree": 0}, "on_each_pair's_order": {"agree": 3, "disagree": 0}, "mean_difference": 0.261, "mean_absolute_difference_as_percent_of_the_mean_size": 37.2, "mean_absolute_difference_in_changes_between_members_as_percent_of_their_mean_size": 34.1}, "HSE06 against r²SCAN": {"on_each_member's_sign": {"agree": 3, "disagree": 0}, "on_each_pair's_order": {"agree": 3, "disagree": 0}, "mean_difference": 0.254, "mean_absolute_difference_as_percent_of_the_mean_size": 37.1, "mean_absolute_difference_in_changes_between_members_as_percent_of_their_mean_size": 38.4}, "r²SCAN with spin–orbit coupling against r²SCAN": {"on_each_member's_sign": {"agree": 3, "disagree": 0}, "on_each_pair's_order": {"agree": 3, "disagree": 0}, "mean_difference": -0.0553, "mean_absolute_difference_as_percent_of_the_mean_size": 16.2, "mean_absolute_difference_in_changes_between_members_as_percent_of_their_mean_size": 15.0}}}, {"quantity": "the mean weak-field Hall coefficient at 295 K, for equal relaxation times, in 1e-10 m³/C", "methods_and_checks": ["Plane-wave PAW DFT, on perfect crystals at zero pressure, some of which may really be disordered, or stable only at another pressure or temperature. The main method is r²SCAN. Every method takes the main one's 0 K lattice. The transport is semiclassical, and the scattering isn't calculated: all states are assumed to have equal times. The mean is a third of the Hall tensor's trace, and is negative for electrons. Our Hall coefficients missed their lab check, which was fixed beforehand for equal paths. In 15 nonmagnetic compounds at room temperature, two of them silicides and none an aluminide, the main method's differed from the measured ones by a median 59%, with one sign wrong, and 5 of 14 elements' signs were wrong too. For equal times the compounds' differed by 57%, with no sign wrong. With the phonons' own scattering they differed by 39%, with no sign wrong, in the 14 that gave a value. Most of the measurements are of films or were read off figures, and three doubtful ones were left out. Other studies of three of our worst misses, which we looked for only afterwards, differ from those used by up to tenfold and lie nearer to ours, so these figures may overstate our errors up to twofold."], "members": [{"member": "TaPd3 (I4/mmm)", "r²SCAN": 3.13, "PBEsol": 2.94, "LAK": 3.07, "HSE06": 2.81, "r²SCAN with spin–orbit coupling": 2.39}, {"member": "TaPd2 (Immm)", "note": "The mean Hall coefficient's sign depends on the scattering: r²SCAN's for equal paths is the opposite of that for equal times and the phonons' own scattering in r²SCAN, PBEsol and RPBE, and so may be wrong. In r²SCAN its ρλ differs 2.7-fold between directions, so a polycrystal's Hall coefficient can lie far from this mean.", "r²SCAN": 0.072, "PBEsol": 0.146, "LAK": -0.019, "HSE06": 0.09, "r²SCAN with spin–orbit coupling": 0.266}, {"member": "TaPd (P4/nmm)", "note": "In HSE06 the program warned of a possible lower state, with a gap or unpaired spins, though true metals can get that warning too. None was searched for. For a field along at least one axis, the Hall coefficient's sign depends on the scattering. In r²SCAN its ρλ differs 2-fold between directions, so a polycrystal's Hall coefficient can lie far from this mean.", "r²SCAN": 0.976, "PBEsol": 0.939, "LAK": 1.13, "HSE06": 1.07, "r²SCAN with spin–orbit coupling": 0.995}], "agreement": {"margin": 0.05, "all methods": {"on_each_member's_sign": {"agree": 2, "disagree": 0, "too_close_to_tell": 1}, "on_each_pair's_order": {"agree": 3, "disagree": 0}}, "PBEsol against r²SCAN": {"on_each_member's_sign": {"agree": 3, "disagree": 0}, "on_each_pair's_order": {"agree": 3, "disagree": 0}, "mean_difference": -0.051, "mean_absolute_difference_as_percent_of_the_mean_size": 7.2, "mean_absolute_difference_in_changes_between_members_as_percent_of_their_mean_size": 8.6}, "LAK against r²SCAN": {"on_each_member's_sign": {"agree": 2, "disagree": 0, "too_close_to_tell": 1}, "on_each_pair's_order": {"agree": 3, "disagree": 0}, "mean_difference": 0.001, "mean_absolute_difference_as_percent_of_the_mean_size": 7.3, "mean_absolute_difference_in_changes_between_members_as_percent_of_their_mean_size": 8.0}, "HSE06 against r²SCAN": {"on_each_member's_sign": {"agree": 3, "disagree": 0}, "on_each_pair's_order": {"agree": 3, "disagree": 0}, "mean_difference": -0.0693, "mean_absolute_difference_as_percent_of_the_mean_size": 10.3, "mean_absolute_difference_in_changes_between_members_as_percent_of_their_mean_size": 13.5}, "r²SCAN with spin–orbit coupling against r²SCAN": {"on_each_member's_sign": {"agree": 3, "disagree": 0}, "on_each_pair's_order": {"agree": 3, "disagree": 0}, "mean_difference": -0.176, "mean_absolute_difference_as_percent_of_the_mean_size": 22.8, "mean_absolute_difference_in_changes_between_members_as_percent_of_their_mean_size": 30.5}}}, {"quantity": "the mean weak-field Hall coefficient at 295 K, for the phonons' own scattering, in 1e-10 m³/C", "methods_and_checks": ["Plane-wave PAW DFT, on perfect crystals at zero pressure, some of which may really be disordered, or stable only at another pressure or temperature. The main method is r²SCAN. The linearised Boltzmann equation was solved at 295 K, at each functional's own 0 K lattice and without spin–orbit coupling, with harmonic phonons and their couplings from density-functional perturbation theory. It leaves out thermal expansion, anharmonicity, defects and all other scattering. The mean is a third of the Hall tensor's trace, and is negative for electrons. Our Hall coefficients missed their lab check, which was fixed beforehand for equal paths. In 15 nonmagnetic compounds at room temperature, two of them silicides and none an aluminide, the main method's differed from the measured ones by a median 59%, with one sign wrong, and 5 of 14 elements' signs were wrong too. For equal times the compounds' differed by 57%, with no sign wrong. With the phonons' own scattering they differed by 39%, with no sign wrong, in the 14 that gave a value. Most of the measurements are of films or were read off figures, and three doubtful ones were left out. Other studies of three of our worst misses, which we looked for only afterwards, differ from those used by up to tenfold and lie nearer to ours, so these figures may overstate our errors up to twofold."], "members": [{"member": "TaPd3 (I4/mmm)", "r²SCAN": 3.83, "PBEsol": 3.21, "RPBE": 4.04}, {"member": "TaPd2 (Immm)", "note": "In r²SCAN its ρλ differs 2.7-fold between directions, so a polycrystal's Hall coefficient can lie far from this mean.", "r²SCAN": 1.26, "PBEsol": 0.915, "RPBE": 1.23}, {"member": "TaPd (P4/nmm)", "note": "In HSE06 the program warned of a possible lower state, with a gap or unpaired spins, though true metals can get that warning too. None was searched for. In r²SCAN its ρλ differs 2-fold between directions, so a polycrystal's Hall coefficient can lie far from this mean.", "r²SCAN": 1.96, "PBEsol": 1.92, "RPBE": 1.88}], "agreement": {"margin": 0.05, "all methods": {"on_each_member's_sign": {"agree": 3, "disagree": 0}, "on_each_pair's_order": {"agree": 3, "disagree": 0}}, "PBEsol against r²SCAN": {"on_each_member's_sign": {"agree": 3, "disagree": 0}, "on_each_pair's_order": {"agree": 3, "disagree": 0}, "mean_difference": -0.335, "mean_absolute_difference_as_percent_of_the_mean_size": 14.3, "mean_absolute_difference_in_changes_between_members_as_percent_of_their_mean_size": 22.6}, "RPBE against r²SCAN": {"on_each_member's_sign": {"agree": 3, "disagree": 0}, "on_each_pair's_order": {"agree": 3, "disagree": 0}, "mean_difference": 0.0333, "mean_absolute_difference_as_percent_of_the_mean_size": 4.5, "mean_absolute_difference_in_changes_between_members_as_percent_of_their_mean_size": 11.3}}}, {"quantity": "the transverse magnetoresistance at 295 K, in 10 T and for a path of 10 nm, in %", "methods_and_checks": ["Plane-wave PAW DFT, on perfect crystals at zero pressure, some of which may really be disordered, or stable only at another pressure or temperature. The main method is r²SCAN. Every method takes the main one's 0 K lattice. The transport is semiclassical, and the scattering isn't calculated: all states are assumed to have equal paths. It's a mean over three axes at right angles, and has no lab check."], "members": [{"member": "TaPd3 (I4/mmm)", "r²SCAN": 0.26, "PBEsol": 0.26, "LAK": 0.31, "HSE06": 0.26, "r²SCAN with spin–orbit coupling": 0.26}, {"member": "TaPd2 (Immm)", "r²SCAN": 0.46, "PBEsol": 0.45, "LAK": 0.45, "HSE06": 0.42, "r²SCAN with spin–orbit coupling": 0.36}, {"member": "TaPd (P4/nmm)", "note": "In HSE06 the program warned of a possible lower state, with a gap or unpaired spins, though true metals can get that warning too. None was searched for.", "r²SCAN": 0.66, "PBEsol": 0.64, "LAK": 0.61, "HSE06": 0.59, "r²SCAN with spin–orbit coupling": 0.9}], "agreement": {"margin": 0.01, "all methods": {"on_each_member's_sign": {"agree": 3, "disagree": 0}, "on_each_pair's_order": {"agree": 3, "disagree": 0}}, "PBEsol against r²SCAN": {"on_each_member's_sign": {"agree": 3, "disagree": 0}, "on_each_pair's_order": {"agree": 3, "disagree": 0}, "mean_difference": -0.01, "mean_absolute_difference_as_percent_of_the_mean_size": 2.2, "mean_absolute_difference_in_changes_between_members_as_percent_of_their_mean_size": 5.0}, "LAK against r²SCAN": {"on_each_member's_sign": {"agree": 3, "disagree": 0}, "on_each_pair's_order": {"agree": 3, "disagree": 0}, "mean_difference": -0.00333, "mean_absolute_difference_as_percent_of_the_mean_size": 8.0, "mean_absolute_difference_in_changes_between_members_as_percent_of_their_mean_size": 25.0}, "HSE06 against r²SCAN": {"on_each_member's_sign": {"agree": 3, "disagree": 0}, "on_each_pair's_order": {"agree": 3, "disagree": 0}, "mean_difference": -0.0367, "mean_absolute_difference_as_percent_of_the_mean_size": 8.0, "mean_absolute_difference_in_changes_between_members_as_percent_of_their_mean_size": 17.5}, "r²SCAN with spin–orbit coupling against r²SCAN": {"on_each_member's_sign": {"agree": 3, "disagree": 0}, "on_each_pair's_order": {"agree": 3, "disagree": 0}, "mean_difference": 0.0467, "mean_absolute_difference_as_percent_of_the_mean_size": 24.6, "mean_absolute_difference_in_changes_between_members_as_percent_of_their_mean_size": 85.0}}}]}